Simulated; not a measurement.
{"formula": "BaCaAg4In2", "space_group": "R-3m", "property": "orbital make-up of the electronic states", "method": {"name": "r²SCAN, with Löwdin's projections of the states", "program": "our DFT code", "known_error": "In our tests on 61 crystals, our DFT code and VASP agreed within 0.05 eV on a centre and 1 point on a share nine times in ten, but another choice of orbitals often changes a share by 10 to 60% of itself, and typically moves a centre by 0.1 eV, or by 0.3 for an early metal's d and 0.7 for a metal's p."}, "notes": ["Our DFT code projects the states on free atoms' orbitals, made orthogonal by Löwdin's method, and our own script averages over energy, so counts and shares are approximate.", "A shell's centre is the mean energy of the middle 80% of its filled states, over all its element's atoms, and its marks are the means around their 10% and 90% points. Its count includes its share of the bonds, so a formally empty shell has one too.", "Energies are from the Fermi level, and states are counted down to −12 eV, or −17 for Ba 5p, In 5s and In 5p. A shell may have gaps between its marks, so its centre is a mean and needn't be a level. Weight in a distant band can pull a mark far out, and the centre too.", "Densities of states are of both spins, and are converged to about 5%, except beside narrow peaks and in dips. Those at the Fermi level are averaged over about 0.1 eV, so beside a steep edge they take in its tail.", "The rest of the states lies in shells that aren't named, such as most elements' outer s, or in no orbital, as between the atoms. Most metals' empty p shells aren't projected on, so their neighbours' counts and shares take in part of that weight.", "The empty d shells of Ba and Ca are projected on for the shares, and not for the counts.", "The d shells of Ba and Ca are wide enough to take in part of the neighbours' states, so their weight at the Fermi level can be too high.", "These states are calculated without spin–orbit coupling, which would split Ba 5p and In 5p."], "values": {"filled_shells": {"Ba 5p": {"electrons_per_atom": 6.0, "centre_eV": -14.16, "lower_mark_eV": -14.2, "upper_mark_eV": -14.1}, "Ag 4d": {"electrons_per_atom": 9.8, "centre_eV": -5.09, "lower_mark_eV": -5.8, "upper_mark_eV": -4.4}, "In 5s": {"electrons_per_atom": 1.5, "centre_eV": -5.76, "lower_mark_eV": -7.5, "upper_mark_eV": -1.7}, "In 5p": {"electrons_per_atom": 3.0, "centre_eV": -2.11, "lower_mark_eV": -5.6, "upper_mark_eV": -0.3}}, "states_at_the_fermi_level_per_eV_per_atom": 0.58, "mean_states_per_eV_per_atom_in_ranges_from_the_fermi_level": {"−1.5 to 0 eV": 0.42, "−0.3 to 0 eV": 0.47, "0 to 0.3 eV": 0.58, "0 to 1.5 eV": 0.47}, "shares_at_the_fermi_level_percent": {"In 5p": 49, "Ba 5d": 18, "Ca 3d": 9, "Ag 4d": 6, "In 5s": 2, "the rest": 16}, "states_at_the_fermi_level_per_eV_per_atom_of_its_element": {"Ba 5d": 0.83, "Ca 3d": 0.4, "Ag 4d": 0.07, "In 5s": 0.045, "In 5p": 1.14}}, "structure": {"cell": {"a": 4.807, "c": 31.232}, "sites": [["Ba", "3a", 0, 0, 0], ["Ca", "3b", 0, 0, 0.5], ["Ag", "6c", 0, 0, 0.1104], ["Ag", "6c", 0, 0, 0.405], ["In", "6c", 0, 0, 0.2413]], "relaxed_in": "r²SCAN", "starting_structure": "a calculated one from the Alexandria database"}, "ground_state": {"method": "r²SCAN", "program": "our DFT code", "energy_above_hull_meV_per_atom": 77, "magnetic_order": "none"}, "notes_on_the_results": {"notes": ["Within 1.5 eV of the Fermi level the density of states, per eV and atom and averaged over about 0.1 eV, is highest (0.65) at +0.10 eV. Within 1.5 eV of the Fermi level it is lowest (0.34) at −1.20 eV."]}, "run_times": {"this_property": ["Our DFT code, r²SCAN single point with density of states, 2 runs (8 atoms, 9×9×9 k-mesh, 16×16×16 k-mesh for the density of states): 35 to 46 s each on 16 vCPUs (AMD EPYC).", "Of these, the runs added for the analysis of the shells (methods run: r²SCAN) used 9.3 vCPU-minutes.", "Of these, the runs added for the analysis of the Fermi level (methods run: r²SCAN) used 12 vCPU-minutes.", "A calculation may also rest on runs that weren't added for it."]}}